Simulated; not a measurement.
{"formula": "(NH4)2CrO4", "space_group": "C2/m", "property": "band gap", "method": {"name": "HSE06, without phonons or spin–orbit coupling, but for the values that name the coupling", "program": "dft", "known_error": "In our tests on crystals of molecules or rare-gas atoms, HSE06's gap was 2 to 4.6 eV narrower than our G₀W₀'s and 3.8 narrower than one measured band gap, though 0.3 above one edge of absorption."}, "notes": ["HSE06's band edges were sought on its k-mesh, at points where the ground state's bands lie at or near their edges, and where its own levels pointed to a narrower gap. So a place that symmetry doesn't fix is usually taken from those bands, and is only rough.", "Coordinates of k are in the reciprocal axes of the conventional cell."], "values": {"band_gap_eV": 4.36, "gap_type": "indirect", "valence_top_at": "zone-boundary point k = (1, 0, −0.5)", "conduction_bottom_at": "Γ", "least_direct_gap_eV": 4.53, "least_direct_gap_at": "near k = (0.16, 0, −0.04)", "band_gap_with_spin_orbit_eV": 4.36}, "structure": {"cell": {"a": 12.106, "b": 6.208, "c": 7.483, "beta": 115.29}, "sites": [["N", "4i", 0.0031, 0, 0.2484], ["N", "4i", 0.3322, 0, 0.2646], ["H", "4i", 0.0718, 0, 0.7184], ["H", "4i", 0.0823, 0, 0.3793], ["H", "4i", 0.3555, 0, 0.4152], ["H", "4i", 0.4119, 0, 0.2461], ["H", "8j", -0.0009, 0.1342, 0.1657], ["H", "8j", 0.221, 0.368, 0.8027], ["Cr", "4i", 0.3342, 0, 0.7886], ["O", "4i", 0.1888, 0, 0.6296], ["O", "4i", 0.4222, 0, 0.6714], ["O", "8j", 0.1383, 0.2845, 0.0733]], "relaxed_in": "r²SCAN+rVV10", "starting_structure": "a measured one from the Crystallography Open Database"}, "ground_state": {"method": "r²SCAN+rVV10", "program": "dft", "energy_above_hull_meV_per_atom": 95, "band_gap_eV": 3.18, "magnetic_order": "none"}, "notes_on_the_results": {"notes": ["Spin–orbit coupling doesn't change the gap in r²SCAN on this structure, and so is taken not to change HSE06's."]}, "run_times": {"this_property": ["HSE06 single point with band energies (30 atoms, 3×3×3 k-mesh, bands at 7 k-points): 20 s on 16 vCPUs (Intel Xeon).", "r²SCAN single point (30 atoms, 36 k-points): 10 s on 4 vCPUs (Intel Xeon).", "r²SCAN single point (30 atoms, 180 k-points): 14 s on 16 vCPUs (Intel Xeon).", "r²SCAN single point with band energies (30 atoms, 36 k-points, bands at 89 k-points): 16 s on 16 vCPUs (Intel Xeon).", "r²SCAN single point with band energies, 2 runs (30 atoms, 36 k-points): 8 s (bands at 11 k-points) and 12 s (bands at 10 k-points) on 4 vCPUs (Intel Xeon).", "r²SCAN+SOC single point with band energies (30 atoms, 36 k-points, with a search for the band edges over many further k-points): 15 s on 16 vCPUs (Intel Xeon).", "Together these used 19 vCPU-minutes.", "Of these, the runs added for a study of the band edges with spin–orbit coupling (methods run: r²SCAN, r²SCAN+SOC) used 14 vCPU-minutes.", "A calculation may also rest on runs that weren't added for it."]}}